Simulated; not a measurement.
{"formula": "WN", "space_group": "P-6m2", "property": "dilute substitutional solute", "of": {"solute": "Ta", "on_the_site_of": "W"}, "method": {"name": "r²SCAN supercell, relaxed in a fixed cell and corrected for its strain", "program": "dft", "known_error": "In pure non-magnetic metals, plain r²SCAN missed 22 measured heats of solution by 0.13 eV on average and up to 0.5, 32 changes of volume by 0.6 Å³ and up to 3.8, with transition metals' the worst, and 18 bindings with a vacancy by 0.07 eV and up to 0.2, and all three heats at saturation were 0.3 to 0.7 eV too high; no compound was checked."}, "notes": ["One atom of Ta took the place of one of W in a supercell of 64 atoms that repeats every 9.5 Å, and the atoms were relaxed in the fixed cell.", "No site between the atoms was calculated. Each relaxation kept its starting symmetry, so a lower form with less would have been missed. Zero-point motion and the entropy of vibrations are left out.", "The values leave out spin–orbit coupling.", "The remaining notes are on the crystal's structure and ground state.", "A real form can lie above another if it is made at high pressure or temperature. DFT can also misrank two forms, as r²SCAN puts rutile above anatase, and hcp Co above bcc."], "values": {"replaces": "W", "heat_of_solution_from_its_element_eV": -2.39, "chemical_potential_of_the_replaced_atom_for_that_heat_from_its_element_eV": 0.0, "heat_of_solution_at_saturation_eV": -0.56, "change_of_volume_Å3_per_solute_atom": 1.1}, "structure": {"cell": {"a": 2.852, "c": 2.891}, "sites": [["W", "1a", 0, 0, 0], ["N", "1d", "1/3", "2/3", 0.5]], "relaxed_in": "r²SCAN", "starting_structure": "a calculated one from the Materials Project"}, "ground_state": {"method": "r²SCAN", "program": "dft", "energy_above_hull_meV_per_atom": 326, "magnetic_order": "none"}, "notes_on_the_results": {"notes": ["Its heat of solution on W is −2.39 eV, counted from bcc Ta (space group Im-3m), so dissolving it gives off heat. By these energies the host can't form from its gas at 1000 K and 1 bar, so that is in the growth that needs the least of it, with a chemical potential, counted from the element at 0 K, of 0.00 eV for W, in equilibrium with elemental W. At saturation the heat on W is −0.56 eV, with chemical potentials, counted from the elements at 0 K, of −1.84 eV for Ta and 0.00 eV for W, in equilibrium with elemental W and solid Ta₃N₅ from the Materials Project. With little or no cost even then, it may dissolve far beyond the dilute limit, or form a compound that isn't listed. The other elements' sites weren't calculated, and may be cheaper. The host lies 313 meV per atom above its competing phases, which set the chemical potentials. Its own atoms' are on average that much higher, and one element's may be several times that, which would shift the heats.", "Relaxing moves the nearest atoms: 6 N by 0.01 Å inwards on average. By the cell's stress and the host's bulk modulus, each atom of Ta would swell the crystal by 1.1 Å³, or 11% of a mean atom's volume. The Ta has next to no moment.", "The remaining notes are on the crystal's structure and ground state.", "The crystal lies 326 meV per atom above another structure of this formula, one from OQMD in space group Pm-3m."]}, "run_times": {"this_property": ["Choice of a supercell: 3 s on 16 vCPUs (AMD EPYC).", "r²SCAN single point, 3 runs (2 atoms, 6,912 k-points): 20 to 26 s each on 4 vCPUs (AMD EPYC), summing to 67 s.", "r²SCAN single point, 2 runs (64 atoms): 46 s (3×3×3 k-mesh, spin-polarised) and 1.9 min (6×6×6 k-mesh) on 16 vCPUs (AMD EPYC).", "r²SCAN relaxation in a fixed cell, 2 runs (64 atoms, 3×3×3 k-mesh): 40 s (5 steps) and 40 s (4 steps) on 16 vCPUs (AMD EPYC).", "Together these used 70 vCPU-minutes.", "Its runs, timed or not, include those on the perfect crystal, but not any shared ones behind its elements' energies and its competing phases."]}}